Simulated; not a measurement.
{"formula": "Sc2(CO3)3", "space_group": "I2_13", "property": "spin–orbit splittings at the band edges", "method": {"name": "r²SCAN with spin–orbit coupling", "program": "dft", "known_error": "In our tests on 11 semiconductors with no atom heavier than tellurium, r²SCAN's split-off energies were typically 5% under the measured ones (in Carrier and Wei, arXiv:cond-mat/0403409), while its gaps are usually too narrow, and its spin splittings have had only one test against measurement (Sakano et al., arXiv:1205.3005)."}, "notes": ["The bands, and so the gap, were made self-consistent with spin–orbit coupling, with no atom moved.", "Coordinates of k are in the reciprocal axes of the conventional cell.", "The remaining notes are on the crystal's structure and ground state.", "The gap in r²SCAN is typically 20 to 30% too narrow, by our tests."], "values": {"r²SCAN_gap_without_the_coupling_eV": 5.17, "r²SCAN_gap_with_the_coupling_eV": 5.17, "valence_top_at": "near k = (0.67, 0, 0)", "conduction_bottom_at": "near k = (0.5, 0, 0)", "valence_spin_splitting_meV": 1, "conduction_spin_splitting_meV": 1}, "structure": {"cell": {"a": 8.806}, "sites": [["Sc", "8a", 0.0421, 0.0421, 0.0421], ["C", "12b", 0.3556, 0, 0.25], ["O", "12b", 0.498, 0, 0.25], ["O", "24c", 0.0173, 0.1249, 0.2824]], "relaxed_in": "r²SCAN", "starting_structure": "a guess, made by putting other elements into another crystal's structure, and relaxing or resizing it with learned potentials"}, "ground_state": {"method": "r²SCAN", "program": "dft", "energy_above_hull_meV_per_atom": 0, "magnetic_order": "none"}, "notes_on_the_results": {"notes": ["Without the coupling, neither edge is a threefold level that lies clear of the other bands, so no split-off energy is given.", "Spins at the valence edge: the band's two branches lie 1.2 meV apart. The edge is a valley away from the k-points at which time reversal makes them meet, so it has no linear coefficient.", "Spins at the conduction edge: the band's two branches lie within 1 meV of each other. The edge is a valley away from the k-points at which time reversal makes them meet, so it has no linear coefficient."]}, "run_times": {"this_property": ["r²SCAN+SOC single point with band energies (28 atoms, 3×3×3 k-mesh, with a search for the band edges over many further k-points): 37 s on 16 vCPUs (AMD EPYC)."]}}